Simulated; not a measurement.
{"formula": "Sr2Ir4AlSi3", "space_group": "P-4m2", "property": "electric field gradients and quadrupole couplings", "method": {"name": "r²SCAN", "program": "dft", "known_error": "These runs use's own PAW data, which differ from the ground state's."}, "notes": ["The gradients are for atoms at rest. Vzz is the tensor's principal value of largest size. A coupling is the size of eQVzz/h, for the isotope's tabulated quadrupole moment Q (Stone, IAEA, INDC(NDS)-0833, 2021). A site's number counts its element's sites in the structure's order.", "Spin–orbit coupling is left out, which can move the gradients at and beside Ir. In our tests it moved some heavy elements' by next to nothing, and Bi's in Bi₂Se₃ by over half."], "caution": "Some of these results are doubtful; see the notes after them.", "values": {"sites": {"Sr": {"Vzz_1e21_V_per_m2": 2.23, "asymmetry": 0.17, "isotope": "87Sr", "quadrupole_coupling_size_MHz": 16.4, "highest_NQR_line_MHz": 2.73}, "Ir1": {"Vzz_1e21_V_per_m2": 16.3, "asymmetry": 0.0, "Vzz_axis": "along c", "isotope": "191Ir", "quadrupole_coupling_size_MHz": 322, "highest_NQR_line_MHz": 161}, "Ir2": {"Vzz_1e21_V_per_m2": 16.0, "asymmetry": 0.0, "Vzz_axis": "along c", "isotope": "191Ir", "quadrupole_coupling_size_MHz": 315, "highest_NQR_line_MHz": 157}, "Ir3": {"Vzz_1e21_V_per_m2": -18.3, "asymmetry": 0.73, "Vzz_axis": "along c (towards a neighbouring Si)", "isotope": "191Ir", "quadrupole_coupling_size_MHz": 360, "highest_NQR_line_MHz": 196}, "Al": {"Vzz_1e21_V_per_m2": -0.55, "asymmetry": 0.0, "isotope": "27Al", "quadrupole_coupling_size_MHz": 1.95, "highest_NQR_line_MHz": 0.586}, "Si1": {"Vzz_1e21_V_per_m2": -1.97, "asymmetry": 0.0}, "Si2": {"Vzz_1e21_V_per_m2": -1.36, "asymmetry": 0.01}}}, "structure": {"cell": {"a": 4.166, "c": 10.254}, "sites": [["Sr", "2g", 0, 0.5, 0.2486], ["Ir", "1a", 0, 0, 0], ["Ir", "1b", 0.5, 0.5, 0], ["Ir", "2g", 0, 0.5, 0.6318], ["Al", "1c", 0.5, 0.5, 0.5], ["Si", "1d", 0, 0, 0.5], ["Si", "2g", 0, 0.5, 0.8791]], "relaxed_in": "r²SCAN", "starting_structure": "a calculated one from the Alexandria database"}, "ground_state": {"method": "r²SCAN", "program": "dft", "energy_above_hull_meV_per_atom": 41, "magnetic_order": "none"}, "notes_on_the_results": {"notes": ["By Löwdin's projections in the DFT code, Ir1's d orbitals hold 8.10 electrons, and dxy + dx²−y² − (dxz + dyz)/2 − dz² is −0.26, with z along the axis of Vzz; Ir2's d orbitals hold 8.10 electrons, and dxy + dx²−y² − (dxz + dyz)/2 − dz² is −0.25, with z along the axis of Vzz; Ir3's d orbitals hold 8.23 electrons, and dxy + dx²−y² − (dxz + dyz)/2 − dz² is +0.10, with z along the axis of Vzz. These counts move charge from anions to cations, so they compare only between sites with like neighbours, and to about 0.03 electron. A positive imbalance makes Vzz more positive, but uneven p orbitals, which aren't counted, often outweigh it.", "The gradient at Ir1, Ir2 and Ir3 is less sure than the known error says.", "At Sr, Al, Si1 and Si2, a coarser mesh of k-points may change the gradient by up to a quarter, or by 0.04 × 10²¹ V/m² where it is small."]}, "run_times": {"this_property": ["r²SCAN single point with electric field gradients (10 atoms, 2,250 k-points): 2.8 min on 4 vCPUs (Intel Xeon).", "r²SCAN single point with electric field gradients on a coarser k-mesh as a check (10 atoms, 1,024 k-points): 74 s on 4 vCPUs (Intel Xeon).", "r²SCAN single point (10 atoms, 486 k-points): 24 s on 4 vCPUs (AMD EPYC).", "Together these used 18 vCPU-minutes."]}}